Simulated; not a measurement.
{"material": "CoAl(110) on MoB(112) (α-MoB structure)", "family": "metal films on borides", "design": {"metal": "CoAl(110)", "substrate": "MoB(112)"}, "interface": "CoAl(110) on MoB(112) (α-MoB structure)", "metal_structure": "caesium chloride", "model": "A clean film on a clean face, at 0 K. It is strained to a common cell with at least six of its atoms to a layer, and never to a smaller one or a multiple of that, even where the two lattices match, so it usually meets the face at many different sites. The work of adhesion is the work to part them, or twice the metal's surface energy if that is less. The contact angle follows from it by the Young–Dupré equation.", "method": "r²SCAN+rVV10 with PAW at 450 eV, in the DFT code. The learned potential PET-MAD searched for the face's reconstruction and the film's placing, and DFT relaxed the lowest that it found, with the ceramic's lower half held and the film's outer layers rigid. There is no dipole correction. Each material's crystal and surface energy, and an insulator's band edges, were calculated once beforehand, and aren't among this design's timed runs.", "check_against_measurements": {"summary": "The work of adhesion was compared with published wetting, mostly read at second hand (Samsonov 1973, Passerone 2006 and 2007, and others). Nearly all is of liquid drops, whose works were divided by 0.78, the median ratio of the liquids' measured tensions to the calculated surface energies. On 18 pairs, changes were 1.21 J/m² off, against 1.36 for predicting none. All 18 were calculated to wet fully, though 13 were measured at over 90°, perhaps on oxidised faces. Each value is then twice the metal's surface energy, whatever the substrate. With one disputed pair, Cu on TiB₂, the method is no better than predicting no change. The height is unchecked. Those pairs are all on TiB₂, ZrB₂ and HfB₂, so the other borides are unchecked, as are films of Sb, Bi and compounds.", "properties": {"work of adhesion": {"bar": "missed, with an error in a change of 1.21 J/m² where at most 0.45 was allowed, and 55% of signs right where 80% were needed", "least_change_taken_as_resolved": "1.3 J/m²"}}}, "warnings": ["The film is perfectly ordered, and none of its elements is let gather at a face. Its contact angle is only formal."], "work_of_adhesion_J_per_m2": 3.9, "work_to_part_J_per_m2": 3.9, "work_to_part_before_sides_relax_J_per_m2": 4.74, "work_to_part_by_PET_MAD_J_per_m2": 3.42, "given_back_as_sides_relax_J_per_m2": {"film": 0.57, "ceramic": 0.27}, "contact_angle_degrees": 63, "metal_surface_energy_J_per_m2": 2.67, "ceramic_surface_energy_mean_of_both_faces_J_per_m2": 3.06, "first_layer_above_highest_ceramic_atom_angstrom": 1.65, "first_layer_to_nearest_ceramic_atom": {"Al–B": {"least_angstrom": 2.24, "mean_angstrom": 2.6, "film_atoms": 10, "film_atoms_near_the_least": 5, "near_means_within_angstrom": 0.35}, "Al–Mo": {"least_angstrom": 2.44, "mean_angstrom": 2.62, "film_atoms": 10, "film_atoms_near_the_least": 10, "near_means_within_angstrom": 0.35}, "Co–B": {"least_angstrom": 1.96, "mean_angstrom": 2.2, "film_atoms": 10, "film_atoms_near_the_least": 9, "near_means_within_angstrom": 0.35}, "Co–Mo": {"least_angstrom": 2.4, "mean_angstrom": 2.73, "film_atoms": 10, "film_atoms_near_the_least": 5, "near_means_within_angstrom": 0.35}}, "in_the_top_angstrom_of_a_cell_of_the_bare_face": "4 B and 4 Mo", "area_angstrom2": 115.5, "film_principal_strains": [0.0425, -0.0137], "angle_as_laid_between_film_shortest_in_plane_bond_and_face_shortest_repeat_degrees": 10.2, "k_mesh": [3, 2, 1], "crystals": ["MoB is indexed in I41/amd, with a = 3.111 Å, c = 16.931 Å, as DFT relaxed it. It started from the Crystallography Open Database's entry 9008953, which PET-MAD relaxed first.", "CoAl is indexed in Pm-3m, with a = 2.818 Å, as DFT relaxed it. It started from the Materials Project's entry mp-284, which PET-MAD relaxed first."], "structure_relaxed_by_PET_MAD": {"cell_angstrom": [[4.4, 8.747, 0.0], [-8.8, 8.747, 0.0], [0.0, 0.0, 25.996]], "elements": ["B", "B", "B", "B", "B", "B", "Mo", "Mo", "Mo", "Mo", "Mo", "Mo", "Mo", "Mo", "Mo", "Mo", "Mo", "Mo", "B", "B", "B", "B", "B", "B", "B", "B", "B", "B", "B", "B", "Mo", "Mo", "Mo", "Mo", "Mo", "Mo", "Mo", "Mo", "Mo", "Mo", "Mo", "Mo", "B", "B", "B", "B", "B", "B", "B", "B", "B", "B", "B", "B", "Mo", "Mo", "Mo", "Mo", "Mo", "Mo", "Mo", "Mo", "Mo", "Mo", "Mo", "Mo", "B", "B", "B", "B", "B", "B", "B", "B", "B", "B", "B", "B", "Mo", "Mo", "Mo", "Mo", "Mo", "Mo", "Mo", "Mo", "Mo", "Mo", "Mo", "Mo", "B", "B", "B", "B", "B", "B", "Al", "Al", "Al", "Al", "Al", "Al", "Al", "Al", "Al", "Al", "Co", "Co", "Co", "Co", "Co", "Co", "Co", "Co", "Co", "Co", "Al", "Al", "Al", "Al", "Al", "Al", "Al", "Al", "Al", "Al", "Co", "Co", "Co", "Co", "Co", "Co", "Co", "Co", "Co", "Co", "Al", "Al", "Al", "Al", "Al", "Al", "Al", "Al", "Al", "Al", "Co", "Co", "Co", "Co", "Co", "Co", "Co", "Co", "Co", "Co", "Al", "Al", "Al", "Al", "Al", "Al", "Al", "Al", "Al", "Al", "Co", "Co", "Co", "Co", "Co", "Co", "Co", "Co", "Co", "Co"], "positions_angstrom": [[-5.514, 6.449, 5.5], [-5.514, 15.196, 5.5], [-1.114, 6.449, 5.5], [-4.388, 10.822, 5.5], [0.013, 2.076, 5.5], [0.013, 10.822, 5.5], [-2.19, 11.414, 5.799], [-6.59, 11.414, 5.799], [-2.19, 2.667, 5.799], [-3.31, 15.786, 5.798], [1.09, 7.04, 5.798], [-3.31, 7.04, 5.798], [-1.107, 8.787, 6.126], [-5.507, 8.787, 6.126], [3.294, 8.787, 6.126], [-4.393, 13.161, 6.125], [0.007, 4.414, 6.125], [-4.393, 4.414, 6.125], [-2.172, 13.824, 5.868], [2.228, 5.077, 5.868], [-2.172, 5.077, 5.868], [-3.328, 9.451, 5.869], [-7.728, 9.451, 5.869], [1.072, 9.451, 5.869], [-3.306, 14.566, 7.602], [1.094, 5.819, 7.602], [-3.306, 5.819, 7.602], [-2.195, 10.192, 7.602], [-6.595, 10.192, 7.602], [2.205, 10.192, 7.602], [-4.374, 10.866, 7.812], [0.027, 2.12, 7.812], [0.027, 10.866, 7.812], [-5.528, 6.493, 7.812], [-5.528, 15.239, 7.812], [-1.127, 6.493, 7.812], [-7.7, 8.232, 8.207], [1.1, 8.232, 8.207], [-3.3, 8.232, 8.207], [-2.2, 12.606, 8.207], [-6.6, 12.606, 8.207], [-2.2, 3.859, 8.207], [-4.4, 13.287, 8.384], [-0.0, 4.54, 8.384], [-4.4, 4.54, 8.384], [-1.1, 8.913, 8.384], [-5.5, 8.913, 8.384], [3.3, 8.913, 8.384], [-1.098, 14.012, 9.735], [-5.51, 14.01, 9.754], [-1.095, 5.258, 9.742], [-4.392, 9.634, 9.727], [-0.002, 0.883, 9.779], [0.009, 9.648, 9.775], [-2.185, 10.336, 9.915], [-6.6, 10.319, 9.903], [2.212, 10.319, 9.938], [-3.319, 14.7, 9.916], [1.097, 5.946, 9.936], [-3.291, 5.946, 9.93], [-5.502, 7.67, 10.293], [3.277, 7.681, 10.401], [-1.106, 7.7, 10.386], [-4.398, 12.056, 10.344], [0.029, 3.302, 10.346], [0.026, 12.093, 10.391], [-2.203, 12.774, 10.512], [-6.597, 12.743, 10.525], [-2.177, 4.0, 10.503], [-7.714, 8.364, 10.543], [1.088, 8.406, 10.574], [-3.291, 8.368, 10.524], [-3.312, 13.454, 12.011], [1.084, 4.685, 12.022], [-3.312, 4.777, 12.229], [-2.219, 9.119, 11.937], [-6.622, 9.059, 11.903], [2.196, 9.043, 12.046], [-4.408, 9.789, 11.965], [-0.004, 0.997, 12.127], [-0.012, 9.895, 12.086], [-1.109, 14.184, 12.006], [-5.523, 14.117, 12.055], [-1.095, 5.406, 12.005], [-3.268, 15.812, 12.377], [1.0, 7.148, 12.388], [-3.314, 7.102, 12.414], [-2.208, 11.535, 12.342], [-6.575, 11.452, 12.372], [-2.176, 2.771, 12.363], [-4.373, 12.136, 12.712], [0.009, 3.319, 12.625], [0.037, 12.205, 12.823], [-5.532, 7.801, 12.527], [3.314, 7.596, 12.824], [-1.132, 7.898, 12.754], [6.046, 15.254, 14.705], [3.729, 10.933, 14.558], [4.557, 17.744, 14.583], [2.412, 13.412, 14.478], [-1.115, 11.591, 14.659], [1.064, 16.054, 14.849], [-2.428, 14.237, 14.473], [-0.3, 18.736, 14.601], [-3.785, 17.111, 14.56], [-1.421, 21.433, 14.566], [2.533, 8.805, 14.238], [4.971, 13.17, 14.188], [1.219, 11.252, 14.585], [3.45, 15.581, 14.459], [0.024, 13.841, 14.423], [2.16, 18.066, 13.98], [-1.284, 16.438, 14.481], [0.915, 20.816, 14.618], [-2.709, 19.254, 14.603], [-0.382, 23.674, 14.54], [3.308, 7.396, 16.534], [5.477, 11.778, 16.501], [1.962, 9.95, 16.502], [4.176, 14.308, 16.481], [0.626, 12.586, 16.523], [2.841, 16.954, 16.522], [-0.703, 15.156, 16.525], [1.525, 19.53, 16.535], [-2.009, 17.842, 16.51], [0.225, 22.237, 16.521], [5.251, 16.53, 16.548], [3.04, 12.144, 16.536], [3.951, 19.112, 16.58], [1.781, 14.706, 16.562], [-1.782, 12.992, 16.533], [0.384, 17.402, 16.576], [-3.085, 15.671, 16.513], [-0.9, 20.043, 16.548], [4.366, 9.576, 16.537], [6.612, 13.926, 16.546], [5.923, 15.21, 18.504], [3.723, 10.836, 18.504], [4.603, 17.834, 18.504], [2.403, 13.46, 18.504], [-1.117, 11.711, 18.504], [1.083, 16.084, 18.504], [-2.437, 14.335, 18.504], [-0.237, 18.708, 18.504], [-3.757, 16.959, 18.504], [-1.557, 21.332, 18.504], [2.623, 8.65, 18.504], [4.823, 13.023, 18.504], [1.303, 11.274, 18.504], [3.503, 15.647, 18.504], [-0.017, 13.898, 18.504], [2.183, 18.271, 18.504], [-1.337, 16.522, 18.504], [0.863, 20.895, 18.504], [-2.657, 19.146, 18.504], [-0.457, 23.519, 18.504], [3.283, 7.338, 20.496], [5.483, 11.711, 20.496], [1.963, 9.962, 20.496], [4.163, 14.335, 20.496], [0.643, 12.586, 20.496], [2.843, 16.959, 20.496], [-0.677, 15.21, 20.496], [1.523, 19.583, 20.496], [-1.997, 17.834, 20.496], [0.203, 22.207, 20.496], [5.263, 16.522, 20.496], [3.063, 12.148, 20.496], [3.943, 19.146, 20.496], [1.743, 14.772, 20.496], [-1.777, 13.023, 20.496], [0.423, 17.396, 20.496], [-3.097, 15.647, 20.496], [-0.897, 20.02, 20.496], [4.383, 9.524, 20.496], [6.583, 13.898, 20.496]]}, "structure_relaxed_by_DFT": {"cell_angstrom": [[4.4, 8.747, 0.0], [-8.8, 8.747, 0.0], [0.0, 0.0, 25.996]], "elements": ["B", "B", "B", "B", "B", "B", "Mo", "Mo", "Mo", "Mo", "Mo", "Mo", "Mo", "Mo", "Mo", "Mo", "Mo", "Mo", "B", "B", "B", "B", "B", "B", "B", "B", "B", "B", "B", "B", "Mo", "Mo", "Mo", "Mo", "Mo", "Mo", "Mo", "Mo", "Mo", "Mo", "Mo", "Mo", "B", "B", "B", "B", "B", "B", "B", "B", "B", "B", "B", "B", "Mo", "Mo", "Mo", "Mo", "Mo", "Mo", "Mo", "Mo", "Mo", "Mo", "Mo", "Mo", "B", "B", "B", "B", "B", "B", "B", "B", "B", "B", "B", "B", "Mo", "Mo", "Mo", "Mo", "Mo", "Mo", "Mo", "Mo", "Mo", "Mo", "Mo", "Mo", "B", "B", "B", "B", "B", "B", "Al", "Al", "Al", "Al", "Al", "Al", "Al", "Al", "Al", "Al", "Co", "Co", "Co", "Co", "Co", "Co", "Co", "Co", "Co", "Co", "Al", "Al", "Al", "Al", "Al", "Al", "Al", "Al", "Al", "Al", "Co", "Co", "Co", "Co", "Co", "Co", "Co", "Co", "Co", "Co", "Al", "Al", "Al", "Al", "Al", "Al", "Al", "Al", "Al", "Al", "Co", "Co", "Co", "Co", "Co", "Co", "Co", "Co", "Co", "Co", "Al", "Al", "Al", "Al", "Al", "Al", "Al", "Al", "Al", "Al", "Co", "Co", "Co", "Co", "Co", "Co", "Co", "Co", "Co", "Co"], "positions_angstrom": [[-5.514, 6.449, 5.5], [-5.514, 15.196, 5.5], [-1.114, 6.449, 5.5], [-4.388, 10.822, 5.5], [0.013, 2.076, 5.5], [0.013, 10.822, 5.5], [-2.19, 11.414, 5.799], [-6.59, 11.414, 5.799], [-2.19, 2.667, 5.799], [-3.31, 15.786, 5.798], [1.09, 7.04, 5.798], [-3.31, 7.04, 5.798], [-1.107, 8.787, 6.126], [-5.507, 8.787, 6.126], [3.294, 8.787, 6.126], [-4.393, 13.161, 6.125], [0.007, 4.414, 6.125], [-4.393, 4.414, 6.125], [-2.172, 13.824, 5.868], [2.228, 5.077, 5.868], [-2.172, 5.077, 5.868], [-3.328, 9.451, 5.869], [-7.728, 9.451, 5.869], [1.072, 9.451, 5.869], [-3.306, 14.566, 7.602], [1.094, 5.819, 7.602], [-3.306, 5.819, 7.602], [-2.195, 10.192, 7.602], [-6.595, 10.192, 7.602], [2.205, 10.192, 7.602], [-4.374, 10.866, 7.812], [0.027, 2.12, 7.812], [0.027, 10.866, 7.812], [-5.528, 6.493, 7.812], [-5.528, 15.239, 7.812], [-1.127, 6.493, 7.812], [-7.7, 8.232, 8.207], [1.1, 8.232, 8.207], [-3.3, 8.232, 8.207], [-2.2, 12.606, 8.207], [-6.6, 12.606, 8.207], [-2.2, 3.859, 8.207], [-4.4, 13.287, 8.384], [0.0, 4.54, 8.384], [-4.4, 4.54, 8.384], [-1.1, 8.913, 8.384], [-5.5, 8.913, 8.384], [3.3, 8.913, 8.384], [-1.093, 14.014, 9.729], [-5.509, 14.009, 9.733], [-1.093, 5.264, 9.732], [-4.394, 9.632, 9.712], [-0.005, 0.883, 9.759], [0.012, 9.648, 9.756], [-2.186, 10.324, 9.887], [-6.606, 10.314, 9.885], [2.214, 10.326, 9.905], [-3.313, 14.696, 9.888], [1.101, 5.944, 9.91], [-3.29, 5.958, 9.89], [-5.502, 7.672, 10.298], [3.294, 7.676, 10.391], [-1.094, 7.695, 10.377], [-4.401, 12.054, 10.34], [0.019, 3.298, 10.338], [0.017, 12.081, 10.377], [-2.201, 12.777, 10.497], [-6.606, 12.743, 10.522], [-2.201, 4.016, 10.499], [-7.708, 8.366, 10.526], [1.108, 8.411, 10.556], [-3.275, 8.365, 10.505], [-3.296, 13.447, 12.004], [1.114, 4.68, 12.025], [-3.304, 4.752, 12.115], [-2.226, 9.093, 11.926], [-6.617, 9.06, 11.913], [2.205, 9.033, 12.021], [-4.412, 9.782, 11.916], [-0.008, 0.996, 12.095], [-0.027, 9.875, 12.043], [-1.097, 14.184, 11.995], [-5.484, 14.125, 12.007], [-1.078, 5.397, 11.983], [-3.262, 15.81, 12.354], [1.008, 7.155, 12.361], [-3.32, 7.101, 12.391], [-2.196, 11.525, 12.32], [-6.574, 11.441, 12.368], [-2.179, 2.77, 12.358], [-4.371, 12.138, 12.696], [-0.001, 3.345, 12.623], [0.028, 12.208, 12.805], [-5.514, 7.803, 12.534], [3.326, 7.601, 12.824], [-1.129, 7.897, 12.742], [6.04, 15.252, 14.665], [3.732, 10.937, 14.53], [4.555, 17.747, 14.539], [2.396, 13.428, 14.446], [-1.126, 11.6, 14.629], [1.074, 16.025, 14.82], [-2.456, 14.207, 14.436], [-0.314, 18.694, 14.553], [-3.778, 17.122, 14.511], [-1.408, 21.452, 14.535], [2.53, 8.814, 14.222], [4.967, 13.154, 14.218], [1.222, 11.264, 14.529], [3.46, 15.579, 14.43], [-0.001, 13.848, 14.419], [2.158, 18.054, 13.988], [-1.278, 16.367, 14.478], [0.911, 20.768, 14.571], [-2.704, 19.267, 14.555], [-0.398, 23.7, 14.506], [3.309, 7.404, 16.484], [5.476, 11.787, 16.454], [1.957, 9.957, 16.456], [4.186, 14.304, 16.44], [0.624, 12.58, 16.479], [2.843, 16.95, 16.475], [-0.701, 15.132, 16.496], [1.516, 19.515, 16.489], [-2.016, 17.832, 16.46], [0.231, 22.221, 16.465], [5.251, 16.531, 16.497], [3.04, 12.148, 16.489], [3.945, 19.106, 16.524], [1.79, 14.698, 16.524], [-1.791, 12.976, 16.492], [0.378, 17.385, 16.524], [-3.089, 15.665, 16.456], [-0.912, 20.028, 16.488], [4.366, 9.579, 16.482], [6.624, 13.933, 16.496], [5.923, 15.206, 18.454], [3.723, 10.833, 18.454], [4.603, 17.83, 18.454], [2.403, 13.457, 18.454], [-1.117, 11.707, 18.454], [1.083, 16.081, 18.454], [-2.437, 14.331, 18.454], [-0.237, 18.705, 18.454], [-3.757, 16.955, 18.454], [-1.557, 21.329, 18.454], [2.623, 8.646, 18.454], [4.823, 13.019, 18.454], [1.303, 11.27, 18.454], [3.503, 15.643, 18.454], [-0.017, 13.894, 18.454], [2.183, 18.267, 18.454], [-1.337, 16.518, 18.454], [0.863, 20.891, 18.454], [-2.657, 19.142, 18.454], [-0.457, 23.515, 18.454], [3.283, 7.334, 20.446], [5.483, 11.707, 20.446], [1.963, 9.958, 20.446], [4.163, 14.331, 20.446], [0.643, 12.582, 20.446], [2.843, 16.955, 20.446], [-0.677, 15.206, 20.446], [1.523, 19.579, 20.446], [-1.997, 17.83, 20.446], [0.203, 22.203, 20.446], [5.263, 16.518, 20.446], [3.063, 12.145, 20.446], [3.943, 19.142, 20.446], [1.743, 14.769, 20.446], [-1.777, 13.019, 20.446], [0.423, 17.393, 20.446], [-3.097, 15.643, 20.446], [-0.897, 20.017, 20.446], [4.383, 9.521, 20.446], [6.583, 13.894, 20.446]]}, "notes_on_the_results": {"warnings": ["The ceramic's top, from which the height is taken, is at its highest B, and 0.21 Å above the bare face's. Of the atoms in its outer 1 Å, 3 of 12 B have risen by 0.14 to 0.21 Å, 1 of 12 Mo has risen by 0.11 Å and 6 of 12 B have sunk by 0.14 to 0.31 Å. The rest have kept their heights within 0.1 Å."]}, "run_times": ["search of a film's placings with PET-MAD (176 atoms): 191 s on 16 vCPUs (AMD EPYC).", "r²SCAN+rVV10 relaxation of a slab, 5 runs (80 to 176 atoms): 67 to 389 s each on 16 vCPUs (AMD EPYC)."]}